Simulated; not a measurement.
{"formula": "Dy3Ni6Ga2", "space_group": "Im-3m", "property": "shifts of the vibrations at Γ with pressure", "method": {"name": "harmonic modes at Γ, from force constants by perturbation theory in r²SCAN, in cells with 2% less and more volume, with the shape and atoms relaxed", "program": "Our DFT code, with our own scripts for the modes and their slopes", "known_error": "In our only test on a metal, Sb, the slope was nearly twice the measured one, while in 14 insulators without moments, half of 62 measured slopes, all under 10 cm⁻¹ per GPa, were met within 0.4."}, "notes": ["A Grüneisen parameter is −d ln ν/d ln V, and a slope is that times the frequency over the bulk modulus, both at zero pressure and 0 K.", "Under 50 cm⁻¹ neither a Grüneisen parameter nor a slope counts as a value, since a small error in the forces can change them much.", "In our tests, two codes' Grüneisen parameters differed by up to 0.15 for lines above 170 cm⁻¹, and mostly by up to 0.4 for those from 90 to 150, and none under 90 was compared. For a line near 90 cm⁻¹ that pressure softens fast, they were −5.9 and −4.4.", "In our tests on 20 non-magnetic metals in r²SCAN, 1.5 times the k-points along each axis changed the highest line's Grüneisen parameter by 3% or less in 18, and by 10 and 14% in the other two.", "The k-points can move a metal's low modes far: in our tests a denser mesh raised one by half in one metal, and made a large imaginary one real in another.", "Our tests of these vibrations against measurement had no crystal with a partly filled 4f shell in the core.", "The remaining notes are on the crystal's structure and ground state.", "Dy is calculated as trivalent, with its 4f electrons held in the core, so their moment and levels are left out. Its PAW file is pslibrary's, regenerated with an added f projector that was set by agreement with VASP."], "caution": "Some of these results are doubtful; see the notes after them.", "values": {"highest_mode_slope_cm-1_per_GPa": 3.9, "highest_mode_gruneisen_parameter": 1.65, "least_gruneisen_parameter_of_modes_from_50_cm-1": 0.7, "modes": [{"frequency_cm-1": 44, "symmetry": "A2g", "allowed_in": "neither Raman nor infrared", "gruneisen_parameter": null, "slope_cm-1_per_GPa": null, "kinetic_energy_and_motion": "Ni 100%"}, {"frequency_cm-1": 84, "symmetry": "Eg", "allowed_in": "Raman", "gruneisen_parameter": 0.7, "slope_cm-1_per_GPa": 0.5, "kinetic_energy_and_motion": "Dy 72%, Ni 28%"}, {"frequency_cm-1": 87, "symmetry": "T2u", "allowed_in": "neither Raman nor infrared", "gruneisen_parameter": 1.9, "slope_cm-1_per_GPa": 1.5, "kinetic_energy_and_motion": "Dy 71%, Ni 18%"}, {"frequency_cm-1": 98, "symmetry": "T1g", "allowed_in": "neither Raman nor infrared", "gruneisen_parameter": 1.6, "slope_cm-1_per_GPa": 1.4, "kinetic_energy_and_motion": "Dy 96%"}, {"frequency_cm-1": 98, "symmetry": "T1u", "allowed_in": "infrared", "gruneisen_parameter": 2.2, "slope_cm-1_per_GPa": 2.0, "kinetic_energy_and_motion": "Ni 60%, Dy 39%"}, {"frequency_cm-1": 99, "symmetry": "T2g", "allowed_in": "Raman", "gruneisen_parameter": 1.6, "slope_cm-1_per_GPa": 1.4, "kinetic_energy_and_motion": "Dy 91%"}, {"frequency_cm-1": 106, "symmetry": "A1g", "allowed_in": "Raman", "gruneisen_parameter": 0.8, "slope_cm-1_per_GPa": 0.7, "kinetic_energy_and_motion": "Dy 67%, Ni 33%"}, {"frequency_cm-1": 106, "symmetry": "T1u", "allowed_in": "infrared", "gruneisen_parameter": 2.1, "slope_cm-1_per_GPa": 2.0, "kinetic_energy_and_motion": "Dy 59%, Ni 32%"}, {"frequency_cm-1": 111, "symmetry": "A2u", "allowed_in": "neither Raman nor infrared", "gruneisen_parameter": 2.3, "slope_cm-1_per_GPa": 2.3, "kinetic_energy_and_motion": "Ga 99%"}, {"frequency_cm-1": 124, "symmetry": "T1u", "allowed_in": "infrared", "gruneisen_parameter": 1.3, "slope_cm-1_per_GPa": 1.4, "kinetic_energy_and_motion": "Ga 59%, Ni 31%"}, {"frequency_cm-1": 139, "symmetry": "T1g", "allowed_in": "neither Raman nor infrared", "gruneisen_parameter": 1.8, "slope_cm-1_per_GPa": 2.2, "kinetic_energy_and_motion": "Ni 100%"}, {"frequency_cm-1": 139, "symmetry": "Eu", "allowed_in": "neither Raman nor infrared", "gruneisen_parameter": 1.4, "slope_cm-1_per_GPa": 1.8, "kinetic_energy_and_motion": "Ga 61%, Ni 39%"}, {"frequency_cm-1": 151, "symmetry": "T2u", "allowed_in": "neither Raman nor infrared", "gruneisen_parameter": 1.3, "slope_cm-1_per_GPa": 1.8, "kinetic_energy_and_motion": "Ni 73%, Dy 23%"}, {"frequency_cm-1": 153, "symmetry": "T2g", "allowed_in": "Raman", "gruneisen_parameter": 1.3, "slope_cm-1_per_GPa": 1.8, "kinetic_energy_and_motion": "Ni 97%"}, {"frequency_cm-1": 156, "symmetry": "T1u", "allowed_in": "infrared", "gruneisen_parameter": 1.9, "slope_cm-1_per_GPa": 2.7, "kinetic_energy_and_motion": "Ga 44%, Dy 33%, Ni 23%"}, {"frequency_cm-1": 164, "symmetry": "A1g", "allowed_in": "Raman", "gruneisen_parameter": 1.9, "slope_cm-1_per_GPa": 2.7, "kinetic_energy_and_motion": "Ni 67%, Dy 33%"}, {"frequency_cm-1": 166, "symmetry": "Eg", "allowed_in": "Raman", "gruneisen_parameter": 1.6, "slope_cm-1_per_GPa": 2.3, "kinetic_energy_and_motion": "Ni 72%, Dy 28%"}, {"frequency_cm-1": 170, "symmetry": "T1u", "allowed_in": "infrared", "gruneisen_parameter": 1.64, "slope_cm-1_per_GPa": 2.5, "kinetic_energy_and_motion": "Ni 59%, Ga 32%"}, {"frequency_cm-1": 186, "symmetry": "A2u", "allowed_in": "neither Raman nor infrared", "gruneisen_parameter": 1.36, "slope_cm-1_per_GPa": 2.3, "kinetic_energy_and_motion": "Ni 99%"}, {"frequency_cm-1": 193, "symmetry": "Eg", "allowed_in": "Raman", "gruneisen_parameter": 2.84, "slope_cm-1_per_GPa": 4.9, "kinetic_energy_and_motion": "Ni 100%"}, {"frequency_cm-1": 194, "symmetry": "T2u", "allowed_in": "neither Raman nor infrared", "gruneisen_parameter": 2.45, "slope_cm-1_per_GPa": 4.3, "kinetic_energy_and_motion": "Ni 89%"}, {"frequency_cm-1": 206, "symmetry": "T1g", "allowed_in": "neither Raman nor infrared", "gruneisen_parameter": 2.07, "slope_cm-1_per_GPa": 3.8, "kinetic_energy_and_motion": "Ni 96%"}, {"frequency_cm-1": 216, "symmetry": "T2g", "allowed_in": "Raman", "gruneisen_parameter": 1.87, "slope_cm-1_per_GPa": 3.6, "kinetic_energy_and_motion": "Ni 95%"}, {"frequency_cm-1": 223, "symmetry": "T2u", "allowed_in": "neither Raman nor infrared", "gruneisen_parameter": 1.58, "slope_cm-1_per_GPa": 3.2, "kinetic_energy_and_motion": "Ga 74%, Ni 20%"}, {"frequency_cm-1": 256, "symmetry": "T1u", "allowed_in": "infrared", "gruneisen_parameter": 1.66, "slope_cm-1_per_GPa": 3.8, "kinetic_energy_and_motion": "Ni 58%, Ga 41%"}, {"frequency_cm-1": 264, "symmetry": "Eu", "allowed_in": "neither Raman nor infrared", "gruneisen_parameter": 1.65, "slope_cm-1_per_GPa": 3.9, "kinetic_energy_and_motion": "Ni 61%, Ga 39%"}], "bulk_modulus_GPa": 112}, "structure": {"cell": {"a": 8.816}, "sites": [["Dy", "12e", 0.2928, 0, 0], ["Ni", "24h", 0, 0.3359, 0.3359], ["Ga", "8c", 0.25, 0.25, 0.25]], "relaxed_in": "r²SCAN", "starting_structure": "a calculated one from the Materials Project"}, "ground_state": {"method": "r²SCAN", "program": "our DFT code", "energy_above_hull_meV_per_atom": 0, "magnetic_order_without_4f_moments": "none"}, "notes_on_the_results": {"notes": ["If it's really a metal, free electrons largely hide the infrared lines.", "A separate calculation of its harmonic spectrum, by frozen waves, found no imaginary mode at its own wavevectors."]}, "run_times": {"this_property": ["Our DFT code, r²SCAN relaxation in a fixed cell, 3 runs (22 atoms, 7×7×7 k-mesh, 3 steps): 30 to 37 s each on 16 vCPUs (Intel Xeon), summing to 99 s.", "Our DFT code, r²SCAN DFPT Γ-point phonons with their ground state, 3 runs (22 atoms, 7×7×7 k-mesh): 2.2 to 2.4 h each on 16 vCPUs (Intel Xeon), summing to 6.9 h.", "Together these used 111 vCPU-hours."]}}